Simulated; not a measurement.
{"formula": "La3RhSn2", "space_group": "Pnma", "property": "plasma frequency and Fermi velocity", "method": {"name": "r²SCAN", "program": "The DFT code and BoltzTraP2 26.3.1", "known_error": "In our tests on 28 metals, its plasma frequencies missed the measured ones by 13% in the median and were mostly too high, most of all in the magnets Fe and FeSn, at 1.7 and 2.6 times the measured."}, "notes": ["BoltzTraP2 interpolated the bands from 380 irreducible k-points. The sums over the Fermi surface are at 300 K, without spin–orbit coupling. The plasma frequency is Drude's, unscreened. All electrons are taken to have one mean free path λ, which isn't calculated. Correlations that make electrons heavier are left out."], "caution": "Some of these results are doubtful; see the notes after them.", "values": {"plasma_frequency_eV": 0.75, "rms_fermi_velocity_1e5_m_per_s": 2.29, "resistivity_times_mean_free_path_1e-16_ohm_m2": 212, "lowest_plasma_frequency_eV": 0.46, "highest_plasma_frequency_eV": 1.0, "resistivity_times_mean_free_path_along_best_axis_1e-16_ohm_m2": 131, "resistivity_times_mean_free_path_along_worst_axis_1e-16_ohm_m2": 444}, "structure": {"cell": {"a": 12.971, "b": 4.693, "c": 11.86}, "sites": [["La", "4c", 0.0567, 0.25, 0.1256], ["La", "4c", 0.2385, 0.25, 0.7956], ["La", "4c", 0.3823, 0.25, 0.0477], ["Rh", "4c", 0.1209, 0.25, 0.3567], ["Sn", "4c", 0.3005, 0.25, 0.4953], ["Sn", "4c", 0.4949, 0.25, 0.8056]], "relaxed_in": "r²SCAN", "starting_structure": "a calculated one from the Alexandria database"}, "ground_state": {"method": "r²SCAN", "program": "dft", "energy_above_hull_meV_per_atom": 0, "magnetic_order": "none"}, "notes_on_the_results": {"notes": ["The plasma frequency is 1.00 eV along b, 0.69 along c and 0.46 along a, with a root mean square of 0.75. On their own k-mesh, these sums have 0.12 states per eV and atom at the Fermi level.", "The resistivity times λ is 131 × 10⁻¹⁶ Ω m² along b, 234 along c and 444 along a, with a harmonic mean of 212.", "In this method it has few carriers, whose number rests on a slight overlap of the bands, so these figures are only rough.", "The remaining notes are on the crystal's structure and ground state.", "The ground state's bands, in r²SCAN, touch or overlap only slightly, and that functional can close a real gap."]}, "run_times": {"this_property": ["r²SCAN single point with band energies, 7 runs (24 atoms, 72 k-points): from 43 s (bands at 28 k-points) to 4.7 min (bands at 320 k-points) on 16 vCPUs, summing to 18 min.", "BoltzTraP2, band interpolation and Boltzmann transport, 4 runs (24 atoms, 15 bands): from 3 s (28 irreducible k-points) to 4 s (380 irreducible k-points) on 4 vCPUs (Intel Xeon), summing to 13 s.", "Together these used 4.9 vCPU-hours."]}}